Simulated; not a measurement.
{"what": "the Si 2p, Hf 4f and O 1s XPS lines at a defect", "defect": "a vacancy of O", "place": "2.2 Å into the amorphous SiO₂ from interface 2, the first interface of SiO₂ with HfO₂", "stack": "HfO₂/SiO₂ on Si(110)", "series": ["XPS lines: the O vacancy in a stack of HfO₂/SiO₂ on Si(110), by its depth at interface 2, the first interface of SiO₂ with HfO₂", "XPS lines: the O vacancy in a stack of HfO₂/SiO₂ on Si(110), by its depth at interface 1, the upper (110) face of Si under SiO₂"], "model": "The clean cell has 290 atoms and is 10.9 × 11.5 Å in the plane. It repeats 15 Å of Si, 5 Å of amorphous SiO₂, 10 Å of amorphous HfO₂ and 5 Å of amorphous SiO₂, with no vacuum. The cell is a periodic stack of 15 Å of Si(110), at its own r²SCAN lattice in the plane, and 10 Å of amorphous HfO₂, of about 8.9 g/cm³, with 5 Å of amorphous SiO₂ between them on each side. The channel's two faces have 20 Si–O and 4 Si–H bonds. The film has just enough oxygen to close every shell. The learned potentials NEP89 and PET-MAD melted the film and cooled it over about 160 ps, with restraints that kept the faces' chosen bonds, the layers and a small dipole, and kept it from crystallising. It was chosen from several such quenches for a clean gap and a weak field in the channel, in r²SCAN. r²SCAN made and undid 24 defects in it, to let it settle, and relaxed its atoms and its period. A real interface has many local structures, and this is only one model.", "method": "XPS binding energies by ΔSCF in VASP 6.6.1, with plane waves to 420 eV and PAW potentials, in the screened hybrid HSE06, the meta-GGA r²SCAN and the GGA PBEsol, each self-consistent. A binding energy is the total energy with one core electron taken from one atom, less the ground state's, with the atoms held. The valence electrons relax about the hole. The hole is spherical and has no spin, and the other core electrons are frozen, so there are no multiplets, spin–orbit splittings, satellites or widths. The structures were relaxed beforehand in our DFT code's HSE06. The runs have the one k-point (¼, ¼, ¼). The electron leaves the cell, and the hole's periodic images are removed by this study's own solution of Komsa and Pasquarello's model, with the layers' calculated optical permittivities. That leaves a lone hole at its nearest interface, with the thick layer on each side going on for ever, and with any layer of under 8.5 Å between them as it is. No layer has free carriers. The defect has the lowest form that a search found near its site, from starts that were built by rule or proposed by learned potentials. It's named as it was built, and its bonds show what it became. Only a few of the added and near atoms have a hole. Most near ones were picked for a bond to an added atom or for the largest change of their potential in our DFT code, so they aren't typical. Each charge has the spin that a search for lower electronic states found in our DFT code, and keeps it with the hole. Of the charges that stayed at the defect, those given are up to three that HSE06 has lowest as the Fermi level crosses the gap of Si, with the one at its top, and the neutral one of a bare O vacancy. None under −4 was tried, and those over +4 only for some impurities and added protons. The defect's own images are removed by that model too, with static permittivities, and its cell is lined up with the clean stack at the far atoms. The PAW files are H, Hf_sv_GW, O and Si_GW. VASP's warning from BRMIX comes once, as a charged cell's run starts from neutral atoms' densities, and is harmless there. Where mixing didn't settle, a run went on by direct minimisation, and any error from FEXCP is that first try's.", "known_errors": "Against measurements, this study's HSE06 values (r²SCAN's at metals) were off on average by 0.32 eV (28.4%) in 55 shifts of atoms at interfaces or defects (with the right sign in 50 of the 51 of 0.3 eV or more), 0.33 eV (12.1%) in 16 shifts between layers (with the right sign in 16 of the 16 of 0.3 eV or more) and 0.42 eV (42% of a typical shift of 1 eV) in 38 lines counted from another element's or from a metal's Fermi level. Our marks are 25% with nine right signs in ten for each of the first two groups, and 0.5 eV for the third. By those, the first misses. Without GeO₂'s values, whose miss led us to change Ge's PAW file, the first group was 0.29 eV (26.6%) off, and the first misses. 49 more measured values have no calculated one. A measured peak's assignment to a bonding is itself often inferred, and some were measured on another shell, as Ga's and Ge's 3d. Of the shifts in the first two groups, Si's 36 were 0.20 eV (10.8%) off; O's 12 were 0.50 eV (32.1%) off. As a test of the frozen core, HSE06's shifts between gas molecules were set against all-electron ΔSCF in PySCF: Si 2p was, on average over 5 shifts, 0.26 eV (12%) too large; Hf 4f was, on average over 3 shifts, 0.29 eV (21%) too large; O 1s was, on average over 15 shifts, 0.02 eV (1%) off. In r²SCAN, a cell of twice the area moved six shifts in three clean stacks by up to 0.04 eV (4% of a shift of 1 eV), and a 4 × 4 mesh of k-points by up to 0.01. A shift between two layers includes this model's interface dipole. Its error can only be judged from the band offsets, which have the functional's own error too. In our DFT code's HSE06 its barrier for holes from Si into amorphous SiO₂, as a mean over its interfaces, is 0.91 eV (20%) under the median of 4 laboratories' measurements. In our DFT code's HSE06 its barrier for holes from amorphous HfO₂ into amorphous SiO₂, as a mean over its interfaces, is 0.26 eV (25%) under the median of 2 laboratories' measurements. Over this study's defects the size checks average 0.02, 0.03 and 0.07 eV at charges 0, ±1 and ±2 (about 9, 3 and 6% of the initial-state changes), though far-reaching forms have none. At ±3 and ±4, where few have one, the correction for the defect's images averages 0.4 eV (25%). No higher charge has one, so those are the least sure. ", "notes": ["A hole and its periodic images can pull an empty level under the filled ones, and the lowest state then has electrons in that level, which sudden photoemission need not put there. Where that happened or was likely, or the run didn't settle, the value is instead that of the state which direct minimisation reaches from the ground state's orbitals, with no empty bands, of which VASP warns. That is so in HSE06, r²SCAN and PBEsol for Hf260 in the clean stack, Hf265 in the clean stack, Hf255 in the clean stack and Hf275 in the clean stack.", "No value is given where a run didn't converge or gave no result. That is so in HSE06, r²SCAN and PBEsol for Hf275 in charge 0."], "conventions": "A shift is positive where the binding energy is higher, and counts from a layer's mean line in the clean stack: Si 2p from that of the Si, Hf 4f from that of the amorphous HfO₂ and O 1s from that of the amorphous SiO₂ between interfaces 1 and 2. A mean line is that of the layer's regular inner atoms, with their mean initial state and the mean screening of up to three of them. A shift's initial-state part is that of the core's Kohn–Sham level in the ground state, and its final-state part is the rest, which comes from how the hole is screened. Each binding energy is calculated as a difference from the same line in a gas, and put on an absolute scale by the measured Si 2p at 107.3 eV in SiH₄ (as given in Ozaki, arXiv:1607.05544, 2016) and O 1s at 539.9 eV in H₂O (as given in Huang, J. Chem. Theory Comput., 20, 7990, 2024). A shift uses no measured value. The valence edge of Si is its bulk's, at the layer's middle in the clean stack, in each functional's own bands, and a crystal's includes spin–orbit coupling. Its distance from this cell's last filled level is our DFT code's, with r²SCAN's for PBEsol. A measurement from the Fermi level is higher by that level's height over the edge. An IAO charge is an atom's charge in our DFT code's intrinsic atomic orbitals, in HSE06, without the hole. Atoms keep their numbers in the clean stack. A depth counts from the plane that divides two layers, which an interface's own atoms can lie on either side of. Interface 1 is the upper (110) face of Si under SiO₂. Interface 2 is the first interface of SiO₂ with HfO₂. Interface 3 is the second interface of SiO₂ with HfO₂. Interface 4 is the lower (110) face of Si under SiO₂. Added atoms follow the last. A change is an atom's binding energy with the defect, less its own in the clean stack. Places in Å count from the defect's centre, with z across the layers. A size check is what a cell of twice the area, relaxed again, would add to a line's initial-state part, going by the potential at that atom in our DFT code's HSE06. The values don't include it.", "mean_lines_of_the_clean_stack": [{"line": "Si 2p", "layer": "Si", "inner_atoms": 48, "of_which_a_hole_counts_in_the_mean": 1, "shift_eV": "the zero", "Si 2p binding energy from the valence edge of Si, eV": {"HSE06": 99.12, "r²SCAN": 99.26, "PBEsol": 99.57}, "standard_deviation_of_their_initial_state_shifts_in_PBEsol_eV": 0.06, "slope_of_the_layer's_initial_state_shifts_along_z_in_PBEsol_eV_per_nm": 0.02, "part of the line that is screening by the other layers, in the continuum model, eV": 0.03}, {"line": "Si 2p", "layer": "amorphous SiO₂ between interfaces 1 and 2", "inner_atoms": 9, "of_which_a_hole_counts_in_the_mean": 3, "shift_eV": {"HSE06": 3.37, "r²SCAN": 3.46, "PBEsol": 3.07}, "Si 2p binding energy from the valence edge of Si, eV": {"HSE06": 102.49, "r²SCAN": 102.73, "PBEsol": 102.64}, "standard_deviation_of_their_initial_state_shifts_in_PBEsol_eV": 0.2, "slope_of_the_layer's_initial_state_shifts_along_z_in_PBEsol_eV_per_nm": 0.42, "part of the line that is screening by the other layers, in the continuum model, eV": -0.66}, {"line": "O 1s", "layer": "amorphous SiO₂ between interfaces 1 and 2", "inner_atoms": 19, "of_which_a_hole_counts_in_the_mean": 3, "shift_eV": "the zero", "O 1s binding energy from the valence edge of Si, eV": {"HSE06": 531.88, "r²SCAN": 532.19, "PBEsol": 532.32}, "standard_deviation_of_their_initial_state_shifts_in_PBEsol_eV": 0.23, "slope_of_the_layer's_initial_state_shifts_along_z_in_PBEsol_eV_per_nm": 0.42, "part of the line that is screening by the other layers, in the continuum model, eV": -0.62}, {"line": "Hf 4f", "layer": "amorphous HfO₂", "inner_atoms": 14, "of_which_a_hole_counts_in_the_mean": 3, "shift_eV": "the zero", "Hf 4f binding energy from the valence edge of Si, less that of gaseous HfF₄ from the vacuum, eV": {"HSE06": -8.82, "r²SCAN": -8.5, "PBEsol": -8.36}, "standard_deviation_of_their_initial_state_shifts_in_PBEsol_eV": 0.22, "slope_of_the_layer's_initial_state_shifts_along_z_in_PBEsol_eV_per_nm": -0.18, "part of the line that is screening by the other layers, in the continuum model, eV": 0.01}, {"line": "O 1s", "layer": "amorphous HfO₂", "inner_atoms": 29, "of_which_a_hole_counts_in_the_mean": 3, "shift_eV": {"HSE06": -1.73, "r²SCAN": -1.76, "PBEsol": -1.64}, "O 1s binding energy from the valence edge of Si, eV": {"HSE06": 530.15, "r²SCAN": 530.42, "PBEsol": 530.68}, "standard_deviation_of_their_initial_state_shifts_in_PBEsol_eV": 0.32, "slope_of_the_layer's_initial_state_shifts_along_z_in_PBEsol_eV_per_nm": -0.18, "part of the line that is screening by the other layers, in the continuum model, eV": 0.01}, {"line": "Si 2p", "layer": "amorphous SiO₂ between interfaces 3 and 4", "inner_atoms": 11, "of_which_a_hole_counts_in_the_mean": 3, "shift_eV": {"HSE06": 3.28, "r²SCAN": 3.4, "PBEsol": 3.05}, "Si 2p binding energy from the valence edge of Si, eV": {"HSE06": 102.41, "r²SCAN": 102.66, "PBEsol": 102.62}, "standard_deviation_of_their_initial_state_shifts_in_PBEsol_eV": 0.23, "slope_of_the_layer's_initial_state_shifts_along_z_in_PBEsol_eV_per_nm": 0.2, "part of the line that is screening by the other layers, in the continuum model, eV": -0.57}, {"line": "O 1s", "layer": "amorphous SiO₂ between interfaces 3 and 4", "inner_atoms": 14, "of_which_a_hole_counts_in_the_mean": 3, "shift_eV": {"HSE06": -0.12, "r²SCAN": -0.11, "PBEsol": -0.07}, "O 1s binding energy from the valence edge of Si, eV": {"HSE06": 531.76, "r²SCAN": 532.08, "PBEsol": 532.25}, "standard_deviation_of_their_initial_state_shifts_in_PBEsol_eV": 0.2, "slope_of_the_layer's_initial_state_shifts_along_z_in_PBEsol_eV_per_nm": 0.2, "part of the line that is screening by the other layers, in the continuum model, eV": -0.55}], "the_same_atoms_in_the_clean_stack": [{"atom": "Si136", "place": "1.3 Å into the amorphous SiO₂ from interface 1", "bonds_angstrom": {"O163": 1.593, "O99": 1.656, "O103": 1.656, "O98": 1.657}, "iao_charge": 1.78, "Si 2p shift, eV": {"HSE06": 2.73, "r²SCAN": 2.85, "PBEsol": 2.5}, "parts_of_PBEsol's_shift_eV": {"initial_state": 0.91, "final_state": 1.59}}, {"atom": "Hf275", "place": "0.3 Å into the amorphous SiO₂ from interface 2", "bonds_angstrom": {"O163": 1.966, "O242": 2.049, "O174": 2.082, "O219": 2.086, "O202": 2.183, "O286": 2.246}, "iao_charge": 1.67, "Hf 4f shift, eV": {"HSE06": 0.62, "r²SCAN": 0.6, "PBEsol": 0.57}, "parts_of_PBEsol's_shift_eV": {"initial_state": 0.43, "final_state": 0.14}}, {"atom": "O98", "place": "0.8 Å into the amorphous SiO₂ from interface 1", "bonds_angstrom": {"Si136": 1.657, "Si86": 1.677}, "bond_angles_degrees": [117], "iao_charge": -0.9, "O 1s shift, eV": {"HSE06": -1.17, "r²SCAN": -1.17, "PBEsol": -1.12}, "parts_of_PBEsol's_shift_eV": {"initial_state": -0.3, "final_state": -0.82}}], "with_the_defect": [{"charge": "0", "net_spin_moment_mu_B": 0, "Fermi levels at which our DFT code's HSE06 has it lowest of the charges that stayed at the defect, in eV over the valence edge of Si where that layer comes nearest, in a gap of 1.13 eV": [0.0, 1.13], "place": "2.2 Å into the amorphous SiO₂ from interface 2", "new_bonds_angstrom": {"Si136–Hf275": 3.13}, "atoms_with_a_hole": [{"atom": "Si136", "which": "1.3 Å from the defect's centre", "place": "1.6 Å into the amorphous SiO₂ from interface 1", "bonds_angstrom": {"O103": 1.705, "O99": 1.71, "O98": 1.714, "Hf275": 3.131}, "iao_charge": 0.98, "Si 2p shift, eV": {"HSE06": 1.53, "r²SCAN": 1.6, "PBEsol": 1.4}, "parts_of_PBEsol's_shift_eV": {"initial_state": 0.34, "final_state": 1.06}, "change_eV": {"HSE06": -1.2, "r²SCAN": -1.25, "PBEsol": -1.1}, "parts_of_PBEsol's_change_eV": {"initial_state": -0.57, "final_state": -0.53}, "size_check_eV": 0.01}, {"atom": "Hf275", "which": "1.9 Å from the defect's centre", "place": "0.4 Å into the amorphous SiO₂ from interface 2", "bonds_angstrom": {"O242": 2.028, "O174": 2.029, "O219": 2.09, "O202": 2.167, "O286": 2.229, "Si136": 3.131}, "iao_charge": 1.61, "size_check_eV": 0.0}, {"atom": "O98", "which": "2.6 Å from the defect's centre", "place": "0.9 Å into the amorphous SiO₂ from interface 1", "bonds_angstrom": {"Si86": 1.671, "Si136": 1.714}, "bond_angles_degrees": [121], "iao_charge": -0.89, "O 1s shift, eV": {"HSE06": -1.81, "r²SCAN": -1.8, "PBEsol": -1.72}, "parts_of_PBEsol's_shift_eV": {"initial_state": -0.66, "final_state": -1.06}, "change_eV": {"HSE06": -0.64, "r²SCAN": -0.63, "PBEsol": -0.6}, "parts_of_PBEsol's_change_eV": {"initial_state": -0.36, "final_state": -0.24}, "size_check_eV": 0.01}], "near_atoms_angstrom": {"Si136": [0.02, 0.07, -1.29], "Hf275": [-0.37, -0.2, 1.81], "O103": [1.55, 0.0, -2.04], "O98": [-0.57, 1.52, -1.99], "O99": [-0.78, -1.18, -2.15], "O174": [-1.24, 1.58, 2.25], "O286": [-2.11, -1.56, 1.49], "O202": [0.98, -1.84, 2.25], "O219": [0.96, 0.9, 2.98], "O196": [-3.08, 1.32, 0.52], "O252": [2.52, -2.5, 0.08], "Si142": [2.5, -2.11, 1.65], "O122": [2.99, 1.98, 1.22], "O242": [-1.02, -0.93, 3.58], "O284": [3.28, -0.74, 1.9], "Si230": [-2.84, 1.56, 2.11], "Si91": [1.31, 0.15, -3.7]}, "PBEsol's initial-state changes of the near atoms' lines, with no hole, eV": {"Si136 2p": -0.57, "Hf275 4f": 0.6, "O103 1s": -0.36, "O98 1s": -0.36, "O99 1s": -0.33, "O174 1s": 0.11, "O286 1s": 0.1, "O202 1s": 0.09, "O219 1s": 0.08, "O196 1s": -0.04, "O252 1s": 0.01, "Si142 2p": 0.01, "O122 1s": 0.06, "O242 1s": 0.25, "O284 1s": 0.05, "Si230 2p": 0.05, "Si91 2p": -0.17}}], "agreement_of_the_functionals_on_the_changes": {"margin": 0.1, "all methods": {"on_each_atom's_sign": {"agree": 2, "disagree": 0}, "on_each_pair's_order": {"agree": 1, "disagree": 0}}, "r²SCAN against HSE06": {"on_each_atom's_sign": {"agree": 2, "disagree": 0}, "on_each_pair's_order": {"agree": 1, "disagree": 0}, "mean_difference": -0.02, "mean_absolute_difference_as_percent_of_the_mean_size": 3.3, "mean_absolute_difference_in_changes_between_atoms_as_percent_of_their_mean_size": 10.7}, "PBEsol against HSE06": {"on_each_atom's_sign": {"agree": 2, "disagree": 0}, "on_each_pair's_order": {"agree": 1, "disagree": 0}, "mean_difference": 0.07, "mean_absolute_difference_as_percent_of_the_mean_size": 7.6, "mean_absolute_difference_in_changes_between_atoms_as_percent_of_their_mean_size": 10.7}}, "median minutes for one hole on 32 CPUs, with each functional starting from the last one's orbitals": {"PBEsol": 10.2, "r²SCAN": 9.2, "HSE06": 55.2}, "run_times": ["single points of the ground state in VASP, in PBEsol, then r²SCAN, then HSE06, 2 runs (289 to 290 atoms): 4,174 to 6,382 s each on 32 vCPUs (AMD EPYC, Intel Xeon).", "single points with a core hole in VASP, in PBEsol, then r²SCAN, then HSE06, 20 runs (289 to 290 atoms): 3,033 to 9,476 s each on 32 vCPUs (AMD EPYC, Intel Xeon).", "single points with a core hole and no empty bands in VASP, from PBEsol's ground state, in PBEsol, then r²SCAN, then HSE06, 4 runs (290 atoms): 10,421 to 23,277 s each on 32 vCPUs (AMD EPYC, Intel Xeon).", "single points with a core hole and no empty bands in VASP, from PBEsol's ground state, in PBEsol, then r²SCAN (289 atoms): 2,335 s on 32 vCPUs (Intel Xeon)."]}